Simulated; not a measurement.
{"formula": "MgV4O10", "space_group": "P-1", "property": "infrared spectrum", "method": {"name": "r²SCAN+U (U = 1 eV on V), from the harmonic vibrations at Γ and the Born charges, with those charges from Berry phases, and with the electronic permittivity in HSE06", "program": "dft", "known_error": "In our tests of r²SCAN on 200 measured infrared and Raman lines of 41 crystals, half of the frequencies were within 1.6% and nine in ten within 7%, soft ones worst, but no intensity was compared with a measurement; none of those tests was on a magnet."}, "notes": ["In our tests HSE06's electronic permittivity was 5% below the measured one in MnO, and 7 to 25% below PBEsol+U's in four oxides.", "By symmetry, the optical modes are 21Ag, seen in Raman spectra alone; and 21Au, seen in infrared spectra alone.", "Only a few kinds of bond are examined in naming a mode's motion, so it may also stretch others.", "The lines are at their harmonic, transverse frequencies. Stability away from Γ wasn't calculated. Intensities are areas, averaged over directions and for a mole of the formula as it's written. A relative one has the largest as 100, and is null where symmetry forbids the line. Only the main shares of the kinetic energy are given.", "The remaining notes are on the crystal's structure and ground state.", "r²SCAN+U can choose the wrong magnetic order, or give one to a crystal that really has none.", "A U can give moments to a compound with one d electron that really has none, as it does the metal SrVO₃, and VO₂, whose ions really pair."], "caution": "Some of these results are doubtful; see the notes after them.", "values": {"infrared_active_lines": 21, "strongest_line_cm-1": 645, "its_intensity_km_per_mol": 3143, "total_intensity_km_per_mol": 14259, "highest_polar_longitudinal_frequency_cm-1": 1047, "lines": [{"frequency_cm-1": 119, "symmetry": "Ag", "relative_intensity": null, "raman_active": true, "kinetic_energy": "O 55%, V 45%"}, {"frequency_cm-1": 150, "symmetry": "Ag", "relative_intensity": null, "raman_active": true, "kinetic_energy": "V 52%, O 48%"}, {"frequency_cm-1": 150, "symmetry": "Au", "relative_intensity": 1, "raman_active": false, "kinetic_energy": "O 52%, V 42%"}, {"frequency_cm-1": 157, "symmetry": "Au", "relative_intensity": 0, "raman_active": false, "kinetic_energy": "O 93%"}, {"frequency_cm-1": 164, "symmetry": "Ag", "relative_intensity": null, "raman_active": true, "kinetic_energy": "O 84%, V 16%"}, {"frequency_cm-1": 182, "symmetry": "Ag", "relative_intensity": null, "raman_active": true, "kinetic_energy": "V 56%, O 44%"}, {"frequency_cm-1": 190, "symmetry": "Au", "relative_intensity": 2, "raman_active": false, "kinetic_energy": "O 75%"}, {"frequency_cm-1": 205, "symmetry": "Ag", "relative_intensity": null, "raman_active": true, "kinetic_energy": "V 52%, O 48%"}, {"frequency_cm-1": 217, "symmetry": "Au", "relative_intensity": 2, "raman_active": false, "kinetic_energy": "O 48%, Mg 41%"}, {"frequency_cm-1": 220, "symmetry": "Ag", "relative_intensity": null, "raman_active": true, "kinetic_energy": "O 75%, V 25%"}, {"frequency_cm-1": 236, "symmetry": "Au", "relative_intensity": 3, "raman_active": false, "kinetic_energy": "O 45%, Mg 36%, V 19%"}, {"frequency_cm-1": 255, "symmetry": "Ag", "relative_intensity": null, "raman_active": true, "kinetic_energy": "O 76%, V 24%"}, {"frequency_cm-1": 257, "symmetry": "Au", "relative_intensity": 3, "raman_active": false, "kinetic_energy": "O 83%"}, {"frequency_cm-1": 264, "symmetry": "Au", "relative_intensity": 5, "raman_active": false, "kinetic_energy": "O 43%, Mg 31%, V 26%"}, {"frequency_cm-1": 284, "symmetry": "Ag", "relative_intensity": null, "raman_active": true, "kinetic_energy": "O 81%, V 19%"}, {"frequency_cm-1": 289, "symmetry": "Au", "relative_intensity": 10, "raman_active": false, "kinetic_energy": "O 49%, Mg 42%"}, {"frequency_cm-1": 302, "symmetry": "Ag", "relative_intensity": null, "raman_active": true, "kinetic_energy": "O 85%, V 15%"}, {"frequency_cm-1": 327, "symmetry": "Au", "relative_intensity": 7, "raman_active": false, "kinetic_energy": "O 77%"}, {"frequency_cm-1": 341, "symmetry": "Ag", "relative_intensity": null, "raman_active": true, "kinetic_energy": "O 86%"}, {"frequency_cm-1": 354, "symmetry": "Ag", "relative_intensity": null, "raman_active": true, "kinetic_energy": "O 66%, V 34%"}, {"frequency_cm-1": 356, "symmetry": "Au", "relative_intensity": 2, "raman_active": false, "kinetic_energy": "O 54%, V 24%, Mg 22%"}, {"frequency_cm-1": 382, "symmetry": "Ag", "relative_intensity": null, "raman_active": true, "kinetic_energy": "O 79%, V 21%"}, {"frequency_cm-1": 383, "symmetry": "Au", "relative_intensity": 9, "raman_active": false, "kinetic_energy": "O 49%, V 43%"}, {"frequency_cm-1": 389, "symmetry": "Au", "relative_intensity": 17, "raman_active": false, "kinetic_energy": "O 55%, Mg 36%"}, {"frequency_cm-1": 407, "symmetry": "Ag", "relative_intensity": null, "raman_active": true, "kinetic_energy": "O 54%, V 46%"}, {"frequency_cm-1": 410, "symmetry": "Au", "relative_intensity": 11, "raman_active": false, "kinetic_energy": "O 58%, V 30%"}, {"frequency_cm-1": 421, "symmetry": "Au", "relative_intensity": 19, "raman_active": false, "kinetic_energy": "V 51%, O 43%"}, {"frequency_cm-1": 442, "symmetry": "Ag", "relative_intensity": null, "raman_active": true, "kinetic_energy": "O 57%, V 43%"}, {"frequency_cm-1": 486, "symmetry": "Ag", "relative_intensity": null, "raman_active": true, "kinetic_energy": "O 95%"}, {"frequency_cm-1": 494, "symmetry": "Au", "relative_intensity": 41, "raman_active": false, "kinetic_energy": "O 83%, V 17%"}, {"frequency_cm-1": 512, "symmetry": "Ag", "relative_intensity": null, "raman_active": true, "kinetic_energy": "O 89%"}, {"frequency_cm-1": 536, "symmetry": "Au", "relative_intensity": 21, "raman_active": false, "kinetic_energy": "O 88%"}, {"frequency_cm-1": 645, "symmetry": "Au", "relative_intensity": 100, "raman_active": false, "kinetic_energy": "O 70%, V 30%", "motion": "stretches V–O"}, {"frequency_cm-1": 710, "symmetry": "Ag", "relative_intensity": null, "raman_active": true, "kinetic_energy": "O 70%, V 30%", "motion": "stretches V–O"}, {"frequency_cm-1": 751, "symmetry": "Ag", "relative_intensity": null, "raman_active": true, "kinetic_energy": "O 75%, V 25%", "motion": "stretches V–O"}, {"frequency_cm-1": 753, "symmetry": "Au", "relative_intensity": 48, "raman_active": false, "kinetic_energy": "O 74%, V 25%", "motion": "stretches V–O"}, {"frequency_cm-1": 877, "symmetry": "Ag", "relative_intensity": null, "raman_active": true, "kinetic_energy": "O 78%, V 22%", "motion": "stretches V–O"}, {"frequency_cm-1": 899, "symmetry": "Au", "relative_intensity": 93, "raman_active": false, "kinetic_energy": "O 77%, V 22%", "motion": "stretches V–O"}, {"frequency_cm-1": 931, "symmetry": "Ag", "relative_intensity": null, "raman_active": true, "kinetic_energy": "O 79%, V 21%", "motion": "stretches V–O"}, {"frequency_cm-1": 938, "symmetry": "Au", "relative_intensity": 24, "raman_active": false, "kinetic_energy": "O 82%, V 18%", "motion": "stretches V–O"}, {"frequency_cm-1": 987, "symmetry": "Au", "relative_intensity": 36, "raman_active": false, "kinetic_energy": "O 77%, V 23%", "motion": "stretches V–O"}, {"frequency_cm-1": 1001, "symmetry": "Ag", "relative_intensity": null, "raman_active": true, "kinetic_energy": "O 78%, V 22%", "motion": "stretches V–O"}]}, "structure": {"cell": {"a": 5.635, "b": 5.803, "c": 6.577, "alpha": 91.97, "beta": 103.93, "gamma": 103.05}, "sites": [["Mg", "1a", 0, 0, 0], ["V", "2i", 0.1628, 0.5525, 0.2785], ["V", "2i", 0.3941, 0.658, 0.8359], ["O", "2i", 0.0067, 0.251, 0.7813], ["O", "2i", 0.0582, 0.7199, 0.8083], ["O", "2i", 0.295, 0.574, 0.5392], ["O", "2i", 0.3834, 0.1031, 0.1328], ["O", "2i", 0.3946, 0.5749, 0.1287]], "relaxed_in": "r²SCAN+U (U = 1 eV on V)", "starting_structure": "a calculated one from the Materials Project"}, "ground_state": {"method": "r²SCAN+U", "program": "dft", "energy_above_hull_meV_per_atom": 30, "magnetic_order": "antiferromagnetic"}, "notes_on_the_results": {"notes": ["The second strongest line, at 899 cm⁻¹, is 93% as strong as the strongest, so a small error could make them change places.", "The Born charges, as means over directions and each element's atoms, are 2.74 for Mg, 3.91 for V and −1.84 for O. A line's dipole needn't follow from the mean Born charges, since their principal values run from 2.01 to 3.42 for Mg, from 2.61 to 4.91 for V and from −4.66 to −0.41 for O.", "The remaining notes are on the crystal's structure and ground state.", "The crystal's relaxation moved far from the starting structure.", "The crystal's relaxation began in space group P1 with 15 atoms in the primitive cell, and ended within 0.03 Å of the higher symmetry of space group P-1.", "Another structure of this formula, one from the Materials Project in space group P-1 too but with its atoms arranged differently, lies 10 meV per atom below the crystal."]}, "run_times": {"this_property": ["r²SCAN+U finite-difference Γ-point phonons with their ground state (30 atoms, 50 k-points, spin-polarised): 31 min on 16 vCPUs (Intel Xeon).", "r²SCAN+U single point with Berry-phase polarisation, 46 runs (30 atoms, 75 k-points, spin-polarised): 27 s to 2.3 min each on 16 vCPUs (Intel Xeon), summing to 60 min.", "HSE06 single point (30 atoms, 12 k-points, spin-polarised): 6.7 min on 16 vCPUs (Intel Xeon).", "HSE06 DFPT permittivity and Born charges with their ground state (30 atoms, 12 k-points, further k-points of its own for the field's response, spin-polarised): 9.7 min on 32 vCPUs (Intel Xeon).", "Together these used 31 vCPU-hours."]}}